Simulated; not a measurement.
{"step": "CH3OH* → CH3* + OH*", "covered_by": "CO*, 10 in the cell, or 9.9 a nm²", "face": "Rh(111)", "about": "Part of a network of reactions for the thermal atomic layer deposition of Rh on itself. The slab was cut from the crystal at rev-vdW-DF2's lattice (a = 3.811 Å), and is 6.6 Å thick, with its lowest 50% of atoms held. In rev-vdW-DF2's tests of this slab with Cl, CO and an adatom, a finer k-mesh than the energies' moved an energy of adsorption by up to 0.01 eV (0.6%), a wider cell (where the site was the same) by 0.04 eV (2.1%), and more held layers by 0.06 eV (3.0%), where the percentages are of those energies' mean size. The clean slab has no moment in rev-vdW-DF2, but r²SCAN+rVV10 has a magnetic state that is 3 meV an atom lower, which isn't used.", "method": "Plane-wave PAW DFT in our DFT code. rev-vdW-DF2 made the structures and vibrations, from starts that learned potentials proposed, and r²SCAN+rVV10, optB88-vdW and RPBE are single points on those structures. optB88-vdW is close kin to rev-vdW-DF2, so their agreement shows little. RPBE has no dispersion, so it binds large fragments too weakly, to the slab and to each other. A star marks what is adsorbed. Energies are electronic, with no zero-point energy unless they say so. PET-MAD ran with D3 dispersion. The slab is Rh64, with its lowest 32 atoms held, in a cell of 1.01 nm² by 22.5 Å, with a dipole correction. Its k-mesh is 2×2 shifted for structures and 3×3 shifted for energies, which are extrapolated from a Gaussian smearing of 0.2 eV. Each energy had a search for lower electronic states. rev-vdW-DF2's also tested for a magnet, and the other methods have spin only where it found one. In a bond or a structure the slab's atoms are marked (s) and the layer's (l), and z is from the slab's highest atom under the layer alone. Atoms count as bonded within 1.22 times the sum of their covalent radii plus 0.1 Å, and hollows of different stacking aren't told apart. Wavenumbers are with the slab held still, so by the reduced mass the stretch of a bond to one of its atoms is too low, by up to about half where that atom is much the lighter. The layer is held still too, so the stretch of a heavy atom's bond to one of its light atoms can be several times too low. The layer's copies are spectators, and whatever the equation names is added to them. Every structure has that same count, which stay whole on the slab but are arranged anew, and its energy is taken against the layer alone, as its own search arranged it, which needn't be the lowest way. What is added can squeeze the spectators into the rest of a small cell, which can cost more than on a wide face at this coverage. Only a metal atom that is added, bare or in a complex, may bond to spectators, and not if one of its ligands is their like. Any other bond to one counts as another species, and so as another step. Whether such a layer would form, or last at a process's temperature, isn't tested here. Each reactant and product is at its lowest found, in a cell of its own with the whole layer.", "the_layer_alone_in_rev-vdW-DF2": {"copies_by_their_bonds": {"C to 3 Rh": 6, "C to 2 Rh": 2, "C to 1 Rh": 2}}, "search": "The learned potential PET-MAD began 18 scans and 40 guesses with the bonds half made, tried tops in 112 further arrangements of the spectators, and refined the lowest. DFT tried 3 of its lowest paths, and a lower one may exist. Moves between sites, of the spectators too, are taken to be faster than the step.", "known_errors": ["Against 15 barriers of small molecules on Ru, Rh, Ir and NiAl, derived from measurements (three are those of functionals that match molecular beams, one of them RPBE), the mean absolute error was 0.41 eV (46% of the mean size) in rev-vdW-DF2, 0.50 (55%) in r²SCAN+rVV10, 0.35 (39%) in optB88-vdW and 0.16 (18%) in RPBE. On average rev-vdW-DF2 put the 7 from the gas 0.56 eV (77%) too low, the 5 splittings on the surface 0.29 eV (31%) too low and the 3 recombinations 0.28 eV (22%) too high. In rev-vdW-DF2, 29 differences between them of over 0.2 eV (0.87 on average) were 58% off, and 86% had the right sign. So rev-vdW-DF2 missed our pass mark (0.2 eV and 25%, with differences under 50% off and 85% right in sign). RPBE met it. Trends between faces are barely tested. No measured case had a halogen, a precursor or a large ligand, or was on Mo or a silicide.", "That check is of clean faces. Among spectators only two values were checked, water's binding among O on Ru and CO's barrier to burning among O on Rh (with 0.44 of a layer, against the measured 0.5), and the mean absolute error was 0.18 eV (20% of the mean size) in rev-vdW-DF2, 0.33 (37%) in r²SCAN+rVV10, 0.18 (21%) in optB88-vdW and 0.27 (30%) in RPBE. These are too few for a pass.", "A lower arrangement may exist. A fragment that is no step's reactant has seldom had such a start.", "Of 161 random states and tops on covered faces, a search twice as long from another seed found one lower by over 0.1 eV for 29 (18%), by 1.12 eV at most, and only a higher one for 25. It found one for 1 of the 2 that had none.", "In 14 random cases with no spin in the narrower cells, VASP's r²SCAN+rVV10 gave the saddles' heights over their two ends within 0.008 eV of this program's on average (1.0% of their mean size), and 0.04 eV at worst."], "outcome": "The top is a saddle that was converged on DFT's forces, with a negative curvature along its mode. DFT relaxations from its two sides gave the structures before and after it. Those could stop at 0.05 eV/Å, so either may be a shelf and no true minimum.", "top_above_the_reactants_eV": {"covered": {"rev-vdW-DF2": 2.12, "r²SCAN+rVV10": 2.18, "optB88-vdW": 2.06, "RPBE": 2.33, "range": "0.27 eV, 12% of their mean size (0.12 eV without RPBE)"}, "clean": {"rev-vdW-DF2": 1.83, "r²SCAN+rVV10": 1.92, "optB88-vdW": 1.83, "RPBE": 1.99}}, "top_above_the_free_molecule_eV": {"covered": {"rev-vdW-DF2": 1.39, "r²SCAN+rVV10": 1.19, "optB88-vdW": 1.28, "RPBE": 2.78, "range": "1.59 eV, 96% of their mean size (0.20 eV without RPBE)", "signs": "agree"}, "clean": {"rev-vdW-DF2": 1.17, "r²SCAN+rVV10": 1.1, "optB88-vdW": 1.13, "RPBE": 1.96}}, "top_above_the_products_eV": {"covered": {"rev-vdW-DF2": 1.46, "r²SCAN+rVV10": 1.73, "optB88-vdW": 1.46, "RPBE": 1.32, "range": "0.41 eV, 27% of their mean size (0.27 eV without RPBE)"}, "clean": {"rev-vdW-DF2": 2.03, "r²SCAN+rVV10": 2.35, "optB88-vdW": 1.91, "RPBE": 1.76}}, "reaction_energy_eV": {"covered": {"rev-vdW-DF2": 0.65, "r²SCAN+rVV10": 0.45, "optB88-vdW": 0.6, "RPBE": 1.02, "range": "0.57 eV, 84% of their mean size (0.20 eV without RPBE)", "signs": "agree"}, "clean": {"rev-vdW-DF2": -0.21, "r²SCAN+rVV10": -0.43, "optB88-vdW": -0.08, "RPBE": 0.23}}, "rise_of_the_top_from_the_clean_face_eV": {"rev-vdW-DF2": 0.21, "r²SCAN+rVV10": 0.09, "optB88-vdW": 0.15, "RPBE": 0.81, "range": "0.72 eV, 229% of their mean size (0.12 eV without RPBE)", "signs": "agree"}, "rates": {"about": "By transition-state theory, at kT/h over the highest in free energy of the top and the two sides, with no tunnelling, diffusion or count of equivalent paths. Where two fragments meet, a constant is per site, and is to be multiplied by both coverages. The adsorbate's atoms vibrate harmonically on a rigid slab, with imaginary modes and those under 50 cm⁻¹ raised to that, which understates the entropy of what is loosely bound. They leave out the layer's own vibrations and the entropy of its arrangements.", "°C": [200, 300, 400], "forward": {"rev-vdW-DF2_zero_point_change_to_the_top_eV": -0.15, "rev-vdW-DF2_prefactor_over_the_top_at_300_°C_per_s": "8.0e+12", "log10_rate_constant_per_s": {"rev-vdW-DF2": [-8.1, -4.3, -1.7], "r²SCAN+rVV10": [-8.7, -4.9, -2.1], "optB88-vdW": [-7.5, -3.8, -1.2], "RPBE": [-10.4, -6.3, -3.3], "range": [2.9, 2.5, 2.1], "range_without_RPBE": [1.2, 1.1, 0.9]}}, "backward": {"rev-vdW-DF2_zero_point_change_to_the_top_eV": -0.05, "rev-vdW-DF2_prefactor_over_the_top_at_300_°C_per_s": "2.2e+13", "log10_rate_constant_per_s": {"rev-vdW-DF2": [-1.8, 0.9, 2.8], "r²SCAN+rVV10": [-4.6, -1.4, 0.8], "optB88-vdW": [-1.7, 1.0, 2.9], "RPBE": [-0.2, 2.2, 3.9], "range": [4.4, 3.6, 3.1], "range_without_RPBE": [2.9, 2.4, 2.1]}}, "from_the_gas": {"about": "Of an ideal gas that is trapped at every collision, and then either leaves or takes this step, on 15 sites a nm². It assumes a free way to where the path begins, which may be a ready hole in the layer, so the real chance may be orders of magnitude lower.", "collisions_per_site_and_s_at_10_Pa": [14000.0, 13000.0, 12000.0], "log10_chance_per_collision_if_the_way_in_is_free": {"rev-vdW-DF2": [-18.2, -15.6, -13.7], "r²SCAN+rVV10": [-16.1, -13.8, -12.2], "optB88-vdW": [-17.1, -14.6, -12.9], "RPBE": [-33.0, -27.8, -24.1], "range": [16.9, 14.0, 11.9], "range_without_RPBE": [2.1, 1.8, 1.5]}}}, "in_rev-vdW-DF2": {"apart": {"CH3OH*": "O to 1 Rh", "CH3*": "C to 1 Rh", "OH*": "O to 3 Rh"}, "along_the_path": {"before": {"eV_against_the_top_on_the_structures_mesh": -1.67, "parting_C1–O5_Å": 1.46, "bonded": "no bond to the slab"}, "top": {"eV_against_the_top_on_the_structures_mesh": 0.0, "parting_C1–O5_Å": 2.2, "bonded": "O to 2 Rh"}, "after": {"eV_against_the_top_on_the_structures_mesh": -1.08, "parting_C1–O5_Å": 2.72, "bonded": "C to 1 Rh; O to 2 Rh"}}, "at_the_top": {"bonds_to_the_slab_Å": {"O5–Rh(s)": [2.14, 2.15]}, "own_bonds_Å": {"C1–H2": 1.08, "C1–H3": 1.08, "C1–H4": 1.09, "O5–H6": 0.99}, "bader_charge_e": -0.04, "bader_charges_e": {"C1": -0.02, "H2": 0.13, "H3": 0.13, "H4": 0.09, "O5": -0.93, "H6": 0.56}, "work_function_eV": {"the_layer_alone": 7.07, "with_it": 6.42}, "wavenumbers_cm-1": "498i 137 165 166 226 259 341 526 598 695 701 1018 1347 1376 3013 3174 3229 3472", "to_the_nearest_spectators_Å": ["H3–O(l) 2.18", "H2–O(l) 2.18", "H4–C(l) 2.51"], "structure_Å": "C1 0.00 0.00 2.54; H2 0.74 0.65 2.98; H3 -0.20 -0.97 2.98; H4 -0.84 0.49 2.05; O5 1.70 -0.98 1.55; H6 2.33 -1.35 2.21; Rh(s) 2.48 0.10 -0.13; Rh(s) 1.16 -2.19 -0.14; O(l) -0.28 -3.10 2.53; O(l) 2.54 1.79 2.52; C(l) -2.93 1.69 1.34"}}, "notes": ["In RPBE the reactant lies above the free molecule at this structure, so barriers and rates from that state mean little there."], "run_times": ["a search for a fragment's layers with the learned potential PET-MAD (104 atoms): 1,546 s on 16 vCPUs (AMD EPYC).", "anneals by molecular dynamics, and relaxations with a learned potential, and not DFT (84 atoms): 80 s on one shared H100.", "relaxations with a learned potential, and not DFT (84 atoms): 2 s on one shared H100.", "rev-vdW-DF2 relaxation of a slab in our DFT code, 4 runs (84 atoms): 51 to 101 s each on 16 vCPUs (AMD EPYC).", "rev-vdW-DF2 single point on a slab in our DFT code, with a search for lower electronic states, 4 runs (84 to 90 atoms): 41 to 253 s each on 16 vCPUs (AMD EPYC, Intel Xeon).", "a search for a fragment's poses with the learned potential PET-MAD (70 atoms): 238 s on 16 vCPUs (AMD EPYC).", "a search for a step's saddles with the learned potential PET-MAD, 2 runs (70 to 90 atoms): 1,313 to 3,161 s each on 16 vCPUs (AMD EPYC, Intel Xeon).", "a search for a fragment's poses among spectators with the learned potential PET-MAD (90 atoms): 480 s on 16 vCPUs (AMD EPYC).", "rev-vdW-DF2 search for a saddle and its ends in our DFT code, with the learned potential PET-MAD choosing the steps (90 atoms): 786 s on 16 vCPUs (AMD EPYC).", "r²SCAN+rVV10 single point on a slab in our DFT code, with a search for lower electronic states, 2 runs (84 to 90 atoms): 127 to 815 s each on 16 vCPUs (AMD EPYC, Intel Xeon).", "optB88-vdW single point on a slab in our DFT code, with a search for lower electronic states, 2 runs (84 to 90 atoms): 64 to 106 s each on 16 vCPUs (AMD EPYC, Intel Xeon).", "RPBE single point on a slab in our DFT code, with a search for lower electronic states, 2 runs (84 to 90 atoms): 41 to 76 s each on 16 vCPUs (AMD EPYC, Intel Xeon).", "rev-vdW-DF2 force constants of an adsorbate by finite differences in our DFT code (90 atoms): 1,765 s on 16 vCPUs (Intel Xeon)."]}